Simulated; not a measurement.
{"material": "monolayer WSSe (S side down) on Os(0001)", "family": "contacts to monolayer semiconductors", "design": {"channel": "S-down-WSSe", "contact": "Os", "face": null}, "system": "monolayer WSSe (S side down) on Os(0001)", "channel": "WSSe (S side down)", "contact": "Os", "contact_structure": "hcp", "contact_face": "(0001)", "method": "One unstrained sheet on a slab of the contact, relaxed in r²SCAN+rVV10 by our DFT code, with 0.1 eV of Gaussian smearing, from a structure that the learned potential PET-MAD had chosen and relaxed. The free sheet's HSE06 band edges, with spin–orbit shifts from r²SCAN in VASP, are placed by the electrostatic potential at the sheet's innermost atoms. The values are the cells' weighted mean.", "check_against_measurements": {"summary": "Against published spectra of 18 monolayers on clean conductors (such as those of Bruix et al.), hole barriers were 0.20 eV off (root mean square, and 0.64 at worst), and the change from one channel to another 0.13 eV off, while three monolayer transistors' electron barriers (Xing et al. and Liu et al.) were 0.16 to 0.63 eV under the calculated ones. The change from one contact to another is much less sure: in those spectra it was 0.23 eV off, no better than predicting no change (0.20), and in devices, mostly of thicker flakes that were calculated as one sheet, it was 0.34 eV off against 0.42, a gain that rests on one laboratory's series, with only 5 of 14 large calculated changes measured at half their size or more. One more measured contact gave no result, as its relaxation didn't settle. A later comparison, with one spectrum each of MoSSe, WSSe, PtTe₂, phosphorene, arsenene and PbI₂ (such as that of Sakano et al.), was worse: their hole barriers were 0.38 eV off (0.73 for phosphorene), and a change of channel 0.41 eV, against 0.73 for predicting none. Beyond those, only the dichalcogenides of Mo and W, PtSe₂, InSe and GaSe were compared. The other properties, the metallic compounds and most of the other contacts weren't.", "properties": {"electron barrier": {"bar": "missed, with an error of 0.23 eV in a change of contact in spectra, against 0.20 for predicting no change, though it met the bar in devices and, over all the spectra, for a change of channel", "least_change_taken_as_resolved": "0.45 eV"}, "hole barrier": {"bar": "missed, with an error of 0.23 eV in a change of contact in spectra, against 0.20 for predicting no change, though it met the bar in devices and, over all the spectra, for a change of channel", "least_change_taken_as_resolved": "0.45 eV"}}, "failed": {"a barrier's change between two contacts, against spectra": "an error in a change of 0.23 eV, against a bar of 0.40 and 0.20 for predicting no change, though it beat that against devices"}}, "limits": "This is an ideal, clean and static contact to an undoped sheet, unlike a metal that is evaporated straight onto one. The free sheet's edges are moved rigidly, which leaves out the contact's screening of the gap and the mixing of their states. Barriers read from transistors can be far lower. Only pure Fe, Co and Ni have spin, and no charge density wave is looked for. The sheet can shift one thin slab's work function by up to about 0.3 eV.", "notes": ["its edges are moved with the potential at its middle, so once carriers enter a band that lies on one side, the barriers can be off by about 0.3 eV"], "caution": "Some of these results are doubtful; see the notes after them.", "definitions": "The electron barrier is the sheet's conduction edge less the Fermi level, and the hole barrier the Fermi level less its valence edge. The spacing is between the two facing planes of atoms. The work of separation parts the two without letting either relax.", "free_sheet": {"structure": "Janus 2H", "lattice_A": [3.233, 3.233], "ionisation_energy_eV": 5.964, "electron_affinity_eV": 4.034}, "values": {"electron_barrier_eV": 0.568, "hole_barrier_eV": 1.362, "work_function_of_slab_underside_eV": 5.358, "vacuum_level_change_on_adding_sheet_eV": -1.439, "rigid_work_of_separation_J_per_m2": 1.518, "spacing_between_outer_planes_A": 2.327}, "cells": [{"contact_thickness": "5 planes", "contact_strains": [0.0252, 0.0252], "area_A2": 27.16, "weight": 0.5, "values": {"electron_barrier_eV": 0.588, "hole_barrier_eV": 1.342, "work_function_of_slab_underside_eV": 5.356, "vacuum_level_change_on_adding_sheet_eV": -1.429, "rigid_work_of_separation_J_per_m2": 1.571, "spacing_between_outer_planes_A": 2.32}, "largest_force_eV_per_A": 0.019, "structure_from_learned_potential": {"cell_A": [[0.0, 5.6, 0.0], [-4.849, -2.8, 0.0], [0.0, 0.0, 28.049]], "symbols": ["W", "S", "Se", "W", "S", "Se", "W", "S", "Se", "Os", "Os", "Os", "Os", "Os", "Os", "Os", "Os", "Os", "Os", "Os", "Os", "Os", "Os", "Os", "Os", "Os", "Os", "Os", "Os"], "positions_A": [[-4.855, 0.0, 19.291], [-4.856, 1.96, 17.804], [-4.853, 1.838, 21.048], [-1.621, 0.001, 19.368], [-1.7, 1.817, 17.804], [-1.595, 1.881, 21.049], [-3.237, 2.8, 19.367], [-3.156, 4.622, 17.804], [-3.262, 4.68, 21.048], [0.003, 2.8, 15.398], [-2.351, 1.448, 15.46], [0.004, -0.085, 15.46], [-2.501, -1.36, 15.46], [-4.041, -1.4, 13.373], [-1.616, 0.0, 13.373], [-4.041, 1.4, 13.373], [-1.616, 2.8, 13.373], [0.0, 2.8, 11.215], [-2.425, 1.4, 11.215], [0.0, 0.0, 11.215], [-2.425, -1.4, 11.215], [-4.041, -1.4, 9.056], [-1.616, 0.0, 9.056], [-4.041, 1.4, 9.056], [-1.616, 2.8, 9.056], [0.0, 2.8, 7.0], [-2.425, 1.4, 7.0], [0.0, 0.0, 7.0], [-2.425, -1.4, 7.0]]}, "structure_after_dft": {"cell_A": [[0.0, 5.6, 0.0], [-4.849, -2.8, 0.0], [0.0, 0.0, 28.049]], "symbols": ["W", "S", "Se", "W", "S", "Se", "W", "S", "Se", "Os", "Os", "Os", "Os", "Os", "Os", "Os", "Os", "Os", "Os", "Os", "Os", "Os", "Os", "Os", "Os", "Os", "Os", "Os", "Os"], "positions_A": [[-4.85, -0.001, 19.208], [-4.854, 1.982, 17.733], [-4.851, 1.832, 20.986], [-1.617, -0.0, 19.318], [-1.715, 1.805, 17.732], [-1.587, 1.883, 20.986], [-3.234, 2.799, 19.32], [-3.132, 4.612, 17.732], [-3.263, 4.684, 20.986], [0.0, 2.8, 15.366], [-2.348, 1.468, 15.428], [0.021, -0.101, 15.428], [-2.522, -1.368, 15.428], [-4.041, -1.4, 13.358], [-1.616, 0.0, 13.358], [-4.041, 1.4, 13.358], [-1.616, 2.8, 13.358], [0.0, 2.8, 11.224], [-2.425, 1.4, 11.224], [0.0, 0.0, 11.224], [-2.425, -1.4, 11.224], [-4.041, -1.4, 9.086], [-1.616, 0.0, 9.086], [-4.041, 1.4, 9.086], [-1.616, 2.8, 9.086], [0.0, 2.8, 7.054], [-2.425, 1.4, 7.054], [0.0, 0.0, 7.054], [-2.425, -1.4, 7.054]]}}, {"contact_thickness": "6 planes", "contact_strains": [0.0252, 0.0252], "area_A2": 27.16, "weight": 0.5, "values": {"electron_barrier_eV": 0.547, "hole_barrier_eV": 1.383, "work_function_of_slab_underside_eV": 5.361, "vacuum_level_change_on_adding_sheet_eV": -1.448, "rigid_work_of_separation_J_per_m2": 1.465, "spacing_between_outer_planes_A": 2.333}, "largest_force_eV_per_A": 0.021, "structure_from_learned_potential": {"cell_A": [[0.0, 5.6, 0.0], [-4.849, -2.8, 0.0], [0.0, 0.0, 30.191]], "symbols": ["W", "S", "Se", "W", "S", "Se", "W", "S", "Se", "Os", "Os", "Os", "Os", "Os", "Os", "Os", "Os", "Os", "Os", "Os", "Os", "Os", "Os", "Os", "Os", "Os", "Os", "Os", "Os", "Os", "Os", "Os", "Os"], "positions_A": [[-4.046, 4.2, 21.51], [-4.124, 6.016, 19.946], [-4.02, 6.081, 23.191], [-0.812, 4.2, 21.51], [-0.731, 6.022, 19.946], [-0.837, 6.08, 23.19], [-2.43, 7.0, 21.433], [-2.431, 8.96, 19.946], [-2.428, 8.837, 23.19], [0.074, 2.848, 17.602], [-2.422, 1.4, 17.54], [-0.076, 0.04, 17.602], [-2.421, -1.485, 17.602], [-4.041, -1.4, 15.516], [-1.616, 0.0, 15.516], [-4.041, 1.4, 15.516], [-1.616, 2.8, 15.516], [0.0, 2.8, 13.354], [-2.425, 1.4, 13.354], [0.0, 0.0, 13.354], [-2.425, -1.4, 13.354], [-4.041, -1.4, 11.218], [-1.616, 0.0, 11.218], [-4.041, 1.4, 11.218], [-1.616, 2.8, 11.218], [0.0, 2.8, 9.056], [-2.425, 1.4, 9.056], [0.0, 0.0, 9.056], [-2.425, -1.4, 9.056], [-4.041, -1.4, 7.0], [-1.616, 0.0, 7.0], [-4.041, 1.4, 7.0], [-1.616, 2.8, 7.0]]}, "structure_after_dft": {"cell_A": [[0.0, 5.6, 0.0], [-4.849, -2.8, 0.0], [0.0, 0.0, 30.191]], "symbols": ["W", "S", "Se", "W", "S", "Se", "W", "S", "Se", "Os", "Os", "Os", "Os", "Os", "Os", "Os", "Os", "Os", "Os", "Os", "Os", "Os", "Os", "Os", "Os", "Os", "Os", "Os", "Os", "Os", "Os", "Os", "Os"], "positions_A": [[-4.041, 4.201, 21.454], [-4.134, 6.006, 19.868], [-4.015, 6.084, 23.125], [-0.808, 4.201, 21.449], [-0.708, 6.017, 19.868], [-0.835, 6.081, 23.125], [-2.424, 7.001, 21.351], [-2.43, 8.979, 19.869], [-2.423, 8.837, 23.125], [0.071, 2.854, 17.547], [-2.425, 1.4, 17.497], [-0.083, 0.034, 17.547], [-2.413, -1.489, 17.547], [-4.041, -1.4, 15.489], [-1.616, 0.0, 15.489], [-4.041, 1.4, 15.489], [-1.616, 2.8, 15.489], [0.0, 2.8, 13.367], [-2.425, 1.4, 13.367], [0.0, 0.0, 13.367], [-2.425, -1.4, 13.367], [-4.041, -1.4, 11.222], [-1.616, 0.0, 11.222], [-4.041, 1.4, 11.222], [-1.616, 2.8, 11.222], [0.0, 2.8, 9.098], [-2.425, 1.4, 9.098], [0.0, 0.0, 9.098], [-2.425, -1.4, 9.098], [-4.041, -1.4, 7.065], [-1.616, 0.0, 7.065], [-4.041, 1.4, 7.065], [-1.616, 2.8, 7.065]]}}], "notes_on_the_results": {"notes": ["the sheet is polar, so its ionisation energy and affinity are those of the side that faces the contact; on the free sheet's far side the vacuum level differs from that side's by −0.71 eV, in r²SCAN", "the sheet is chemically bound, by over 1 J/m², so mixed states may lie in its gap, and the barriers only say where the free sheet's edges would lie"]}, "run_times": ["starting structure from the learned potential PET-MAD, 2 runs (29 to 33 atoms): 29 to 35 s each on 16 vCPUs (AMD EPYC).", "r²SCAN+rVV10 relaxation in our DFT code, 2 runs (29 to 33 atoms): 59 to 73 s each on 16 vCPUs (AMD EPYC).", "r²SCAN+rVV10 single point in our DFT code, 2 runs (29 to 33 atoms): 70 to 90 s each on 16 vCPUs (AMD EPYC).", "r²SCAN+rVV10 single points on the whole and its two parts in our DFT code, 2 runs (29 to 33 atoms): 62 to 66 s each on 16 vCPUs (AMD EPYC)."]}